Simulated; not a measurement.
{"title": "HF splitting its H–F bond, from starts over GaCl₂ and N, on GaN(0001), with three Cl for every four top Ga atoms", "sort": "a cation's further halogenation", "process": "chemical etching, by neutral molecules or atoms in a vacuum, with no ions, light or solvent", "equation": "*GaCl₂ + HF(g) → *GaCl₂–F + H (on 1 N)", "notation": "A star marks an atom that is bound to the rest of the solid, a dot a dangling bond, and (g) one molecule or atom in the gas. A cation is written with every halogen that touches it, shared ones included, and without its other anions, so that isn't its valence.", "surface": "GaN(0001), with three Cl for every four top Ga atoms.", "molecules": ["HF, hydrogen fluoride"], "series": [{"series": "A molecule parts over two of the surface's atoms (the proton's relay: none; the surface: GaN(0001), with three Cl for every four top Ga atoms; the site: 1; the cation's halogens: Cl₂; the atoms to which its halves are drawn: Ga and N)", "what_changes": "the etchant", "here": "HF"}, {"series": "A molecule parts over two of the surface's atoms (the etchant: HF; the surface: GaN(0001), with three Cl for every four top Ga atoms; the site: 1; the cation's halogens: Cl₂; the atoms to which its halves are drawn: Ga and N)", "what_changes": "the proton's relay", "here": "none"}], "method": {"slab": "The slab was cut from the bulk crystal, with 4 bilayers, and H on three in four of the back's N atoms, which fills its bands. The lowest 2 bilayers and those H are held. The best arrangements from annealing with the learned potential PET-MAD-S were at most 0.01 eV lower in DFT. For this record DFT relaxed all but the 57 held atoms of the slab's 114 (Ga₄₈N₄₈H₉Cl₉), in a periodic cell of 11.01 by 11.01 Å at 120° (1.05 nm²) that is 27.5 Å high.", "dft": "Plane-wave PAW DFT, with a cutoff of 570 eV (around which the plane waves fade out), a 2×2 mesh of k-points shifted from Γ by 0.5 and 0.5 of a step, Gaussian smearing of 0.01 eV and a dipole correction. Each gas is one molecule in a box, at the same cutoff. Structures were converged on r²SCAN+rVV10's own forces, to 0.03 eV/Å unless a doubt says otherwise, by our optimiser, in which a learned potential only chooses the next point. Each energy is then a single point with a search for lower electronic states, magnetic ones included. The values in HSE06-D3(BJ), rev-vdW-DF2, RPBE and ωB97M-V are such single points on r²SCAN+rVV10's structures, and not those methods' own minima or saddles. RPBE has no dispersion term, so can put a state that dispersion binds, as it does a large adsorbed molecule, far too high.", "search": "Paths were searched with the potential PET-MAD (PET-MAD-S 1.6, learned from r²SCAN without spin), with D3(BJ) added. From 3 choices of reacting atoms it relaxed 98 poses with the bonds half made, tried to climb from 4 of them to saddles, and drove the bonds from 10 other starts, and found 6 paths, repeats included. 4 of the lowest paths were then tried in DFT. The record gives one that runs downhill from the gas if there is one, and otherwise the lowest, preferring those without side reactions. Each saddle has a negative curvature in DFT, and was followed down on both sides. A lower path, or another reaction altogether, may exist. Any barrier between the gas and the path's start wasn't searched for in DFT. Beside those counts, a second search from 23 new starts, with another learned potential, offered DFT one further path.", "zero_point_terms": "They are harmonic, from the vibrations of 11 atoms at and around the reacting bonds, with all the others held.", "warnings": "The optimiser's points go through the program's interface for dynamics, which can warn of a trajectory's energy whenever the search jumps to an unrelated structure. A real change of electronic state at a given structure shows against its single point, and is then listed as a doubt."}, "known_errors": ["This sort of step hasn't been checked against measurements. Where 17 saddles from the same search were set against experiments, mostly for small molecules on silicon and metals, r²SCAN+rVV10's energy from the gas was off by 0.38 eV on average (70% of their mean size), and too low in 16.", "In a random 44 steps with a whole barrier, a harder search from another seed moved that by a mean 0.04 eV (3%), and lowered no highest saddle by over 0.05 eV, but in two it found only a barrier 0.3 or 0.5 eV (5 or 48%) higher. Of eight with a partial or stray path, it lowered one by 1.05 eV (75% of those barriers' mean). Of 11 with no barrier, it gave a saddle in one. ", "Energies are electronic ones, extrapolated to no smearing, with no zero-point, thermal or entropy terms and no spin–orbit coupling. They hold for this slab and coverage, and the slab's size wasn't varied for this case."], "doubts": ["Some of these results are doubtful; see the notes after them."], "reacting_bonds": {"mechanism_searched": "The molecule's F goes to Ga. Its H is drawn towards N, but may end elsewhere.", "site_and_mechanism": "over two bonded atoms", "bonds_to_form": ["Ga85–F115"], "bonds_to_break": ["F115–H116"], "pairs_that_the_search_drew_together": ["N84–H116"], "bonds_free_to_break_or_stay": ["Ga85–N84"]}, "outcome": "One saddle was found on the path. The reacting atom loses a halogen on the way, so the path doesn't end in the named product.", "values": [{"quantity": "barrier, for a later part of the step, on a path to another product", "definition": "The energy of the saddle less that of the path's start.", "eV": {"r²SCAN+rVV10": 1.46, "HSE06-D3(BJ)": 1.49, "rev-vdW-DF2": 1.5, "RPBE": 1.57, "ωB97M-V": 1.56}, "agreement": "The slab's 4 methods with dispersion span 0.10 eV, or 7% of r²SCAN+rVV10's value.", "zero_point_term_to_add_eV": {"r²SCAN+rVV10": -0.07}}, {"quantity": "saddle's energy from the gas, for a later part of the step, on a path to another product", "definition": "The energy of the saddle less that of the reactants apart. It's negative where the saddle lies below the gas's level.", "eV": {"r²SCAN+rVV10": 0.94, "HSE06-D3(BJ)": 1.1, "rev-vdW-DF2": 1.22, "RPBE": 1.82, "ωB97M-V": 1.14}, "agreement": "The slab's 4 methods with dispersion agree on the sign, and span 0.28 eV, or 30% of r²SCAN+rVV10's value. RPBE, without dispersion, has the same sign as r²SCAN+rVV10.", "zero_point_term_to_add_eV": {"r²SCAN+rVV10": 0.0}}, {"quantity": "reverse barrier, for a part of the step, with further reactions", "definition": "The energy of the saddle less that of the path's end. It isn't that of the equation as written, since other bonds have changed too (in the path's end, Ga85–Cl108 parted).", "eV": {"r²SCAN+rVV10": 0.57, "HSE06-D3(BJ)": 0.56, "rev-vdW-DF2": 0.54, "RPBE": 0.64, "ωB97M-V": 0.66}, "agreement": "The slab's 4 methods with dispersion span 0.12 eV, or 21% of r²SCAN+rVV10's value.", "zero_point_term_to_add_eV": {"r²SCAN+rVV10": -0.14}}, {"quantity": "largest rise, on a path to another product", "definition": "Each method's own largest rise from one state to a later one, between the reactants and the products, among the states that it calculated. In r²SCAN+rVV10 it's from the path's start to the saddle.", "eV": {"r²SCAN+rVV10": 1.46, "HSE06-D3(BJ)": 1.49, "rev-vdW-DF2": 1.5, "RPBE": 1.82, "ωB97M-V": 1.56}, "agreement": "The slab's 4 methods with dispersion span 0.10 eV, or 7% of r²SCAN+rVV10's value.", "zero_point_term_to_add_eV": {"r²SCAN+rVV10": -0.07}}, {"quantity": "adsorption energy", "definition": "The energy of the path's start less that of the reactants apart. It's negative where the gas binds, before it reacts. Only places near the reacting sites were searched.", "eV": {"r²SCAN+rVV10": -0.52, "HSE06-D3(BJ)": -0.39, "rev-vdW-DF2": -0.28, "RPBE": 0.24, "ωB97M-V": -0.43}, "agreement": "The slab's 4 methods with dispersion agree on the sign, and span 0.24 eV, or 46% of r²SCAN+rVV10's value. RPBE, without dispersion, has the opposite sign to r²SCAN+rVV10.", "zero_point_term_to_add_eV": {"r²SCAN+rVV10": 0.06}}, {"quantity": "reaction energy, with further reactions", "definition": "The energy of the path's end less that of the reactants apart. It's negative where the step releases energy. The product is the minimum in which this path ends, and may not be the lowest. It isn't that of the equation as written, since other bonds have changed too (in the path's end, Ga85–Cl108 parted).", "eV": {"r²SCAN+rVV10": 0.37, "HSE06-D3(BJ)": 0.54, "rev-vdW-DF2": 0.68, "RPBE": 1.18, "ωB97M-V": 0.47}, "agreement": "The slab's 4 methods with dispersion agree on the sign, and span 0.31 eV, or 84% of r²SCAN+rVV10's value. RPBE, without dispersion, has the same sign as r²SCAN+rVV10.", "zero_point_term_to_add_eV": {"r²SCAN+rVV10": 0.13}}, {"quantity": "reaction energy to the lowest product found", "definition": "The energy of the same bond's splitting, to the lowest product of a separate search over sites and conformers, which a learned potential proposed and DFT relaxed. No path to that product was calculated. This case's series take this value. Its route or site: over two bonded atoms. In it N84 is bonded to H116, Ga72, Ga94 and Ga96; Ga85 is bonded to F115, N73, N76, Cl106 and Cl108; F115 is bonded to Ga85 and Ga94; H116 is bonded to N84. The lowest product also has Ga90–Cl110, Ga93–Cl112 and Ga96–Cl112 formed, and N84–Ga85 and Ga92–Cl109 parted, which its energy includes.", "eV": {"r²SCAN+rVV10": 0.31, "HSE06-D3(BJ)": 0.57, "rev-vdW-DF2": 0.58, "RPBE": 1.21, "ωB97M-V": 0.45}, "agreement": "The slab's 4 methods with dispersion agree on the sign, and span 0.27 eV, or 87% of r²SCAN+rVV10's value. RPBE, without dispersion, has the same sign as r²SCAN+rVV10."}], "states": {"about": "All of these are r²SCAN+rVV10's, unless a key names another method. An atom's number is its place in the cell, and a bonded neighbour is any atom within about 1.3 times the sum of the covalent radii, which at a saddle can be a mere contact. Energies count from the surface before the step, with any arriving gas far away. An imaginary wavenumber is from DFT's curvature along a direction that the optimiser's model gave, so its size is a lower limit. Stiff vibrations are the harmonic ones above 1300 cm⁻¹, of the atoms around the reacting bonds alone. A slab's gap and edges are those of the whole thin slab at its k-points, surface states and underside included, so they aren't the material's own. Those points omit Γ, so they can overstate even the slab's gap, and serve only to compare states. Where a molecule has no bound empty level, its LUMO is a state of its box. The dipole is the whole cell's, and is positive where its positive end is on top.", "in_order": [{"state": "the surface before the step", "is": "a minimum", "lengths_Å": {"Ga85–N84": 1.97}, "bonded_neighbours_Å": {"N84": "Ga96 1.95, Ga94 1.97, Ga72 1.97, Ga85 1.97", "Ga85": "N76 1.95, N84 1.97, N73 1.98, Cl106 2.58, Cl108 2.64"}, "bader_charges_e": {"N84": -1.62, "Ga85": 1.68}, "gap_eV": {"r²SCAN+rVV10": 3.03, "HSE06-D3(BJ)": 3.75}, "band_edges_from_the_vacuum_eV": {"r²SCAN+rVV10": {"highest_filled": -7.92, "lowest_empty": -4.89}, "HSE06-D3(BJ)": {"highest_filled": -8.5, "lowest_empty": -4.75}}, "dipole_e_Å": -2.03}, {"state": "the arriving gas", "is": "a molecule of HF", "lengths_Å": {"F115–H116": 0.92}, "stiff_vibrations_per_cm": [4095], "bonded_neighbours_Å": {"F115": "H116 0.92", "H116": "F115 0.92"}, "bader_charges_e": {"F115": -0.72, "H116": 0.72}, "homo_lumo_gap_eV": {"r²SCAN+rVV10": 9.73, "HSE06-D3(BJ)": 10.74}}, {"state": "the path's start", "is": "a minimum", "energy_eV": -0.52, "lengths_Å": {"Ga85–F115": 1.96, "F115–H116": 1.03, "N84–H116": 2.82, "Ga85–N84": 1.93}, "stiff_vibrations_per_cm": [2151], "bonded_neighbours_Å": {"N84": "Ga85 1.93, Ga96 1.94, Ga72 1.95, Ga94 1.96", "Ga85": "N73 1.92, N76 1.93, N84 1.93, F115 1.96", "F115": "H116 1.03, Ga85 1.96", "H116": "F115 1.03, Cl114 1.69"}, "bader_charges_e": {"N84": -1.65, "Ga85": 1.76, "F115": -0.75, "H116": 0.67, "sum over the atoms from the gas": -0.08}, "gap_eV": {"r²SCAN+rVV10": 2.45, "HSE06-D3(BJ)": 3.19}, "dipole_e_Å": -2.12, "other_bonds_since_the_reactants": "Ga89–Cl106, Ga93–Cl109 and Cl114–H116 formed, and Ga85–Cl108, Ga89–Cl109, Ga90–Cl107, Ga92–Cl114 and Ga93–Cl111 parted"}, {"state": "the saddle", "is": "a saddle", "energy_eV": 0.94, "lengths_Å": {"Ga85–F115": 1.87, "F115–H116": 1.18, "N84–H116": 1.27, "Ga85–N84": 2.2}, "angles_deg": {"H116–F115–Ga85": 75, "N84–Ga85–F115": 71}, "imaginary_wavenumber_per_cm": 808, "stiff_vibrations_per_cm": [1599], "bonded_neighbours_Å": {"N84": "H116 1.27, Ga94 1.99, Ga96 1.99, Ga72 2.00, Ga85 2.20", "Ga85": "F115 1.87, N73 1.90, N76 1.90, N84 2.20, H116 1.93, Cl106 2.51", "F115": "H116 1.18, Ga85 1.87", "H116": "F115 1.18, N84 1.27, Ga85 1.93"}, "bader_charges_e": {"N84": -1.69, "Ga85": 1.77, "F115": -0.72, "H116": 0.59, "sum over the atoms from the gas": -0.13}, "gap_eV": {"r²SCAN+rVV10": 2.35, "HSE06-D3(BJ)": 3.07}, "dipole_e_Å": -2.26, "other_bonds_since_the_reactants": "Ga86–Cl111, Ga89–Cl106 and Ga93–Cl109 formed, and Ga85–Cl108, Ga90–Cl107 and Ga92–Cl114 parted"}, {"state": "the path's end", "is": "a minimum", "energy_eV": 0.37, "lengths_Å": {"Ga85–F115": 1.75, "F115–H116": 1.89, "N84–H116": 1.0, "Ga85–N84": 3.04}, "stiff_vibrations_per_cm": [3658], "bonded_neighbours_Å": {"N84": "H116 1.00, Ga72 1.91, Ga94 1.94, Ga96 1.95", "Ga85": "F115 1.75, N73 1.93, N76 1.95, Cl106 2.23", "F115": "Ga85 1.75", "H116": "N84 1.00"}, "bader_charges_e": {"N84": -1.45, "Ga85": 1.75, "F115": -0.74, "H116": 0.33, "sum over the atoms from the gas": -0.41}, "gap_eV": {"r²SCAN+rVV10": 2.26, "HSE06-D3(BJ)": 2.99}, "dipole_e_Å": -2.23, "other_bonds_since_the_reactants": "Ga86–Cl111, Ga89–Cl106 and Ga93–Cl109 formed, and Ga85–Cl108, Ga86–Cl106, Ga89–Cl109, Ga90–Cl107, Ga92–Cl114 and Ga93–Cl111 parted"}]}, "structures": {"about": "Positions in Å of the reacting groups and the atoms that hold them, with the vacuum along +z. The minima and saddles are r²SCAN+rVV10's. The slab is periodic in its plane, so two bonded atoms may be printed a cell apart.", "the path's start": "Ga72 -1.84 3.18 12.78; N73 -1.82 6.38 14.75; N76 0.92 4.74 14.72; N84 -1.85 3.19 14.73; Ga85 -0.91 4.78 15.31; Ga94 -3.69 3.18 15.39; Ga96 -0.90 1.60 15.32; Cl106 0.36 6.62 17.21; Cl114 -0.98 1.64 17.55; F115 -1.15 4.32 17.21; H116 -1.10 3.32 17.45", "the saddle": "Ga72 -1.83 3.19 12.84; N73 -1.84 6.42 14.73; N76 0.97 4.77 14.72; N84 -1.85 3.16 14.84; Ga85 -0.78 5.00 15.41; Ga94 -3.76 3.16 15.38; Ga96 -0.88 1.51 15.38; Cl106 0.16 6.51 17.17; Cl114 -0.98 1.26 17.52; F115 -1.31 4.11 16.97; H116 -1.69 3.44 16.07", "the path's end": "Ga72 -1.86 3.15 12.72; N73 -1.77 6.48 14.83; N76 0.95 4.81 14.79; N84 -1.99 2.95 14.62; Ga85 -0.59 5.34 15.86; Ga94 -3.74 3.14 15.44; Ga96 -0.91 1.55 15.42; Cl106 0.60 6.38 17.43; Cl114 -1.05 1.47 17.55; F115 -1.41 4.14 16.84; H116 -1.53 3.76 14.99"}, "notes_on_the_results": {"doubts": ["The slab is undoped, so the field of the crystal's spontaneous polarisation isn't screened by carriers. In the pattern that was calculated for this cell, two Cl in three lean into uneven bridges.", "By the path's start, Ga90–Cl107 parted too. The search didn't ask for that, and the energies include it.", "By the path's end, Ga85–Cl108 parted too. The search didn't ask for that, and the energies include it.", "One of the potential's lowest adsorbed complexes reacted as DFT relaxed it, by this step or another, so there may be a way with no barrier.", "By the path's start Cl107, Cl108, Cl109, Cl110 and Cl114 have already moved by over 1 Å, with Ga89–Cl106 formed, and Ga85–Cl108, Ga89–Cl109, Ga90–Cl107 and Ga92–Cl114 parted. No saddle was located for that, and one may lie higher."]}, "run_times": ["search for the step's paths with the learned potential PET-MAD and D3(BJ) (116 atoms): 2,421 s on 16 vCPUs (Intel Xeon).", "starts for a second search with the learned potential PET-MAD and D3(BJ) (116 atoms): 238 s on 8 vCPUs (Intel Xeon).", "searches for saddles and their ends with a learned potential, and not DFT (116 atoms): 237 s on one shared H100.", "single points on a second search's paths with the learned potential PET-MAD and D3(BJ) (116 atoms): 89 s on 4 vCPUs (AMD EPYC).", "r²SCAN+rVV10 relaxation, with the learned potential PET-MAD choosing the steps, 7 runs (114 to 116 atoms): 83 to 282 s each on 16 vCPUs (AMD EPYC, Intel Xeon).", "r²SCAN+rVV10 single point, with a search for lower electronic states, 10 runs (114 to 116 atoms): 112 to 369 s each on 16 vCPUs (AMD EPYC, AMD EPYC 9R45, Intel Xeon, Intel Xeon 6975P-C).", "r²SCAN+rVV10 relaxation of a molecule in the DFT code, with the learned potential PET-MAD choosing the steps (2 atoms): 11 s on 8 vCPUs (AMD EPYC).", "r²SCAN+rVV10 single point of a molecule in the DFT code, with a search for lower electronic states (2 atoms): 17 s on 8 vCPUs (AMD EPYC).", "r²SCAN+rVV10 search for saddles and their ends in the DFT code, with the learned potential PET-MAD choosing the steps (116 atoms): 1,530 s on 16 vCPUs (AMD EPYC).", "search for the lowest product with the learned potential PET-MAD and D3(BJ) (116 atoms): 327 s on 16 vCPUs (AMD EPYC).", "rev-vdW-DF2 single point, with a search for lower electronic states, 2 runs (114 to 116 atoms): 91 to 107 s each on 16 vCPUs (AMD EPYC, Intel Xeon).", "RPBE single point, with a search for lower electronic states, 2 runs (114 to 116 atoms): 88 to 304 s each on 16 vCPUs (AMD EPYC, Intel Xeon).", "HSE06-D3(BJ) single point, with a search for lower electronic states, 2 runs (114 to 116 atoms): 1,012 to 1,270 s each on 16 vCPUs (AMD EPYC, Intel Xeon).", "ωB97M-V single point, with a search for lower electronic states, 2 runs (114 to 116 atoms): 3,944 to 5,070 s each on 16 vCPUs (AMD EPYC, Intel Xeon).", "rev-vdW-DF2 single point of a molecule in the DFT code, with a search for lower electronic states (2 atoms): 9 s on 8 vCPUs (AMD EPYC).", "RPBE single point of a molecule in the DFT code, with a search for lower electronic states (2 atoms): 6 s on 8 vCPUs (AMD EPYC).", "HSE06-D3(BJ) single point of a molecule in the DFT code, with a search for lower electronic states (2 atoms): 12 s on 8 vCPUs (AMD EPYC).", "ωB97M-V single point of a molecule in the DFT code, with a search for lower electronic states (2 atoms): 30 s on 8 vCPUs (AMD EPYC).", "rev-vdW-DF2 single points on 3 structures in the DFT code, with a search for lower electronic states (116 atoms): 276 s on 16 vCPUs (AMD EPYC).", "RPBE single points on 3 structures in the DFT code, with a search for lower electronic states (116 atoms): 296 s on 16 vCPUs (AMD EPYC).", "HSE06-D3(BJ) single points on 3 structures in the DFT code, with a search for lower electronic states (116 atoms): 2,754 s on 16 vCPUs (Intel Xeon).", "ωB97M-V single points on 3 structures in the DFT code, with a search for lower electronic states (116 atoms): 14,801 s on 16 vCPUs (Intel Xeon).", "r²SCAN+rVV10 force constants by finite differences in the DFT code, 4 runs (114 to 116 atoms): 872 to 2,542 s each on 16 vCPUs (AMD EPYC, Intel Xeon).", "r²SCAN+rVV10 force constants by finite differences in the DFT code (2 atoms): 25 s on 8 vCPUs (AMD EPYC)."]}